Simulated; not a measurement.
{"material": "amorphous SiO₂/largely crystalline HfO₂ with an oxide layer of Lu", "family": "dipole layers between amorphous silica and largely crystalline hafnia", "design": {"dopant": "Lu", "codopant": null, "share": 50}, "added_cations_1e14_per_cm2": {"Lu": 7.26}, "method": "Learned potentials made this structure. NEP89 quenched the two films, and PET-MAD relaxed them, and then, with every mass set to 25 u, melted the middle of the stack at 5000 K, held it at 3200 K for 4.5 ps, cooled it to 1400 K in 9 ps and then to 100 K, and relaxed it. r²SCAN at 500 eV (PAW, Γ point, dipole correction) then relaxed it for up to 12 steps, towards 0.12 eV/Å. Atoms tagged 0 stayed where the potentials put them, and those tagged 2 moved as one body. The undoped stacks' and crystalline oxides' values were calculated beforehand in the DFT code, with the same PAW files. A threshold shift is the vacuum step of a blank, which is the same stack with a layer of HfO₂, less this stack's.", "check_against_measurements": "This method missed its check: for six elements, differences between mean shifts were 0.32 V off, where 0.25 was allowed and predicting no change gives 0.44. That supports a large change's direction, and not its size. The other quantities are unchecked. No measured shift was compared for Lu.", "limits": "There is no silicon channel, gate metal or fixed charge, and the layer was put at the interface by hand. The potentials have no explicit long-range electrostatics. PET-MAD's energies favour large dipoles more than r²SCAN's do, so it probably exaggerates differences between layers. The slab's free faces can set its gap. The melt's height is fixed by an assumed volume for each oxide, which the added thickness mostly repeats.", "note": "This is one small glass. Its step scatters from glass to glass by 0.6 to 1.2 V, depending on the layer, so only the mean of many is a prediction. A state's shares are as the DFT code divides it among the atoms, and another division would give other shares.", "zero_of_the_shifts": "The blank only adds HfO₂ to HfO₂, which should shift nothing, yet its vacuum step lies 0.26 ± 0.05 V from that of the stack with no layer, for an unknown cause. So the zero of these shifts is unsure by about that much, and those from the blank were mostly more negative than the measured ones. This layer's mean shift is negative from the blank and positive from the stack with no layer, so the calculation doesn't show which way it moves a threshold.", "threshold_shift_of_all_cells_V": {"mean": -0.252, "standard_error": 0.076, "cells": 128, "mean_from_the_stack_with_no_layer": 0.013}, "r2SCAN": {"vacuum_step_hafnia_less_silica_eV": -0.504, "slab_gap_eV": 3.53, "highest_filled_state_shares": {"O": 0.93, "Si": 0.0, "Hf": 0.04, "Lu": 0.03}, "lowest_empty_state_shares": {"O": 0.5, "Si": 0.07, "Hf": 0.0, "Lu": 0.42}, "threshold_shift_V": -1.326, "largest_force_left_eV_per_angstrom": 0.068, "dopants": {"Lu": {"effective_coordination_number": 4.88, "oxygen_bond_angstrom": 2.184, "share_of_its_oxygens_on_Si": 0.6, "share_of_its_oxygens_on_Hf": 0.5}}, "Si_O_Si_bridges": 38, "oxygens_on_one_Si": 20, "O_O_bonds": 0}, "structure_from_the_learned_potentials": {"cell_angstrom": [10.5, 10.5, 29.0], "elements": "O O Si O O Si O O O O Si Si O Si O O Si Si Si O Si O O O Si Si O O O O Si Si O O O O Si O O O O O Si O Si Si O Si O O O O Si O O O O O O O O Si O Si Si Si O O Si O O O O O Hf O O O O O O Hf Hf Hf Hf O Hf Hf O O O O O O O Hf O Hf O O O O O O Hf O Hf Hf O O Hf O Hf O O O O O Hf Hf Hf O O Hf O O O Hf O O O Hf Hf O O Hf O O O O Hf Hf O O O Lu Lu Lu O Lu Lu O O O O O O Lu O O O Lu Lu O", "tags": "10011100110111100111001010010100011010000001010000110001011001111111010121122121211112211111222221211221122211222122111111112222111221221211222211111111111111111111", "positions_angstrom": [[8.398, 6.397, 12.604], [4.109, 6.675, 7.449], [1.584, 4.051, 7.972], [5.883, 0.023, 12.566], [6.33, 7.927, 12.843], [9.537, 5.258, 12.693], [2.352, 7.379, 5.696], [8.678, 5.124, 7.589], [2.739, 3.443, 15.838], [8.644, 3.543, 9.64], [1.629, 8.667, 6.416], [6.925, 6.498, 13.322], [9.566, 1.227, 14.08], [1.965, 8.659, 9.628], [7.585, 1.679, 11.259], [1.655, 8.47, 8.042], [7.398, 9.168, 8.505], [1.834, 6.325, 11.857], [6.02, 1.364, 11.682], [4.351, 4.532, 17.646], [3.836, 0.393, 6.274], [2.869, 3.189, 7.504], [7.154, 4.395, 17.254], [0.127, 3.354, 7.808], [0.505, 1.949, 14.401], [7.943, 5.652, 6.225], [7.91, 9.407, 5.405], [0.608, 9.118, 10.251], [6.96, 10.434, 7.585], [1.8, 7.086, 13.255], [5.672, 6.67, 7.868], [6.789, 10.482, 5.964], [5.194, 10.15, 5.724], [3.277, 9.605, 9.849], [5.144, 3.781, 15.049], [5.534, 3.272, 6.63], [9.611, 10.103, 13.828], [0.074, 8.82, 5.928], [6.182, 8.06, 8.564], [6.534, 6.389, 6.537], [7.602, 4.289, 5.353], [2.514, 9.981, 6.022], [3.943, 3.288, 6.274], [2.637, 1.653, 10.134], [9.007, 8.393, 6.131], [6.136, 3.735, 13.779], [3.984, 0.674, 7.879], [2.973, 6.073, 6.443], [8.116, 2.613, 7.256], [3.692, 1.853, 5.52], [8.943, 3.858, 12.14], [1.993, 4.385, 9.506], [9.042, 3.619, 8.103], [3.614, 4.779, 5.62], [7.008, 1.477, 5.32], [3.921, 8.869, 14.619], [8.846, 6.849, 5.578], [2.396, 7.167, 10.44], [2.922, 5.081, 11.788], [8.65, 8.45, 7.729], [5.913, 5.393, 8.837], [3.749, 0.661, 9.525], [10.153, 1.857, 10.903], [8.79, 2.736, 11.013], [4.051, 4.357, 16.08], [6.743, 9.418, 13.364], [8.324, 9.713, 12.864], [6.087, 5.151, 12.912], [7.038, 2.917, 6.09], [7.868, 9.622, 9.939], [1.665, 5.462, 7.194], [0.12, 2.949, 15.681], [0.584, 6.009, 23.674], [8.316, 8.092, 17.366], [3.377, 4.369, 19.442], [8.224, 7.75, 21.665], [5.504, 0.755, 21.86], [1.384, 9.597, 20.18], [8.269, 2.499, 23.62], [3.344, 7.824, 18.25], [0.579, 2.509, 23.679], [6.857, 9.732, 16.942], [2.004, 7.837, 19.704], [0.388, 5.176, 18.494], [5.242, 7.78, 19.217], [0.577, 9.512, 23.68], [6.977, 4.25, 23.247], [8.598, 7.833, 19.432], [5.195, 0.079, 17.365], [9.407, 3.768, 18.066], [4.437, 6.071, 20.053], [5.599, 7.743, 17.123], [8.225, 4.248, 21.662], [8.269, 9.496, 23.626], [5.504, 4.255, 21.857], [1.726, 7.76, 23.251], [0.254, 0.757, 21.863], [8.836, 3.989, 15.968], [2.974, 7.766, 21.664], [1.052, 5.716, 16.695], [1.811, 8.323, 16.033], [8.224, 0.747, 21.667], [5.504, 7.758, 21.859], [10.001, 2.282, 20.154], [1.311, 0.981, 19.873], [0.252, 7.76, 21.864], [4.389, 2.506, 22.146], [6.975, 7.751, 23.25], [3.604, 5.831, 15.444], [6.988, 6.356, 19.051], [1.724, 0.76, 23.254], [8.274, 5.994, 23.62], [9.64, 2.504, 22.149], [4.312, 2.723, 20.061], [5.828, 2.503, 23.674], [3.02, 9.511, 23.625], [7.241, 2.376, 19.483], [0.194, 0.871, 18.231], [7.848, 4.237, 19.273], [3.704, 7.743, 16.14], [7.147, 6.385, 16.887], [0.328, 9.954, 12.759], [9.917, 9.132, 15.033], [8.75, 0.965, 19.231], [2.975, 4.258, 21.661], [3.025, 6.01, 23.615], [3.022, 2.513, 23.623], [9.642, 6.004, 22.148], [5.126, 1.115, 10.342], [0.174, 7.534, 18.646], [4.341, 9.376, 20.09], [9.638, 9.507, 22.152], [6.973, 0.75, 23.252], [6.849, 9.067, 19.174], [5.831, 6.004, 23.671], [4.392, 6.007, 22.143], [9.337, 5.793, 19.907], [0.254, 4.255, 21.863], [1.796, 5.798, 19.796], [1.698, 3.558, 18.584], [1.729, 4.258, 23.249], [4.387, 9.507, 22.15], [5.827, 9.503, 23.678], [2.975, 0.764, 21.668], [2.842, 1.059, 18.606], [3.856, 5.455, 9.885], [9.565, 10.202, 10.952], [1.715, 1.87, 17.014], [0.353, 5.558, 11.713], [4.87, 0.801, 19.252], [1.533, 3.011, 11.184], [6.836, 9.6, 14.942], [1.192, 2.938, 13.307], [5.64, 2.626, 12.658], [1.533, 0.847, 15.015], [8.075, 0.663, 17.405], [9.087, 5.885, 16.536], [10.351, 7.679, 16.509], [9.288, 9.619, 20.03], [7.576, 3.503, 14.488], [6.954, 6.473, 14.925], [1.912, 9.252, 14.158], [1.564, 4.932, 14.81], [9.971, 5.081, 14.235]]}, "structure_after_r2SCAN": {"cell_angstrom": [10.5, 10.5, 29.0], "elements": "O O Si O O Si O O O O Si Si O Si O O Si Si Si O Si O O O Si Si O O O O Si Si O O O O Si O O O O O Si O Si Si O Si O O O O Si O O O O O O O O Si O Si Si Si O O Si O O O O O Hf O O O O O O Hf Hf Hf Hf O Hf Hf O O O O O O O Hf O Hf O O O O O O Hf O Hf Hf O O Hf O Hf O O O O O Hf Hf Hf O O Hf O O O Hf O O O Hf Hf O O Hf O O O O Hf Hf O O O Lu Lu Lu O Lu Lu O O O O O O Lu O O O Lu Lu O", "tags": "10011100110111100111001010010100011010000001010000110001011001111111010121122121211112211111222221211221122211222122111111112222111221221211222211111111111111111111", "positions_angstrom": [[8.527, 6.325, 12.797], [4.109, 6.675, 7.449], [1.584, 4.051, 7.972], [6.081, -0.03, 12.54], [6.512, 7.891, 12.751], [9.678, 5.21, 12.666], [2.352, 7.379, 5.696], [8.678, 5.124, 7.589], [3.032, 3.386, 15.838], [8.624, 3.538, 9.624], [1.629, 8.667, 6.416], [6.979, 6.447, 13.332], [9.728, 1.145, 14.144], [2.03, 8.581, 9.618], [7.73, 1.61, 11.214], [1.655, 8.47, 8.042], [7.398, 9.168, 8.505], [1.899, 6.311, 11.789], [6.168, 1.292, 11.637], [4.656, 4.65, 17.54], [3.836, 0.393, 6.274], [2.869, 3.189, 7.504], [7.422, 4.413, 17.18], [0.127, 3.354, 7.808], [0.692, 1.843, 14.416], [7.943, 5.652, 6.225], [7.91, 9.407, 5.405], [0.665, 8.923, 10.298], [6.96, 10.434, 7.585], [1.937, 7.141, 13.132], [5.672, 6.67, 7.868], [6.789, 10.482, 5.964], [5.194, 10.15, 5.724], [3.311, 9.571, 9.838], [5.366, 3.724, 14.966], [5.534, 3.272, 6.63], [9.832, 10.052, 13.757], [0.074, 8.82, 5.928], [6.182, 8.06, 8.564], [6.534, 6.389, 6.537], [7.602, 4.289, 5.353], [2.514, 9.981, 6.022], [3.943, 3.288, 6.274], [2.77, 1.645, 10.15], [9.007, 8.393, 6.131], [6.337, 3.692, 13.687], [3.984, 0.674, 7.879], [2.973, 6.073, 6.443], [8.116, 2.613, 7.256], [3.692, 1.853, 5.52], [9.119, 3.813, 12.067], [1.997, 4.352, 9.505], [9.042, 3.619, 8.103], [3.614, 4.779, 5.62], [7.008, 1.477, 5.32], [4.126, 8.858, 14.578], [8.846, 6.849, 5.578], [2.507, 7.082, 10.351], [2.94, 5.022, 11.789], [8.65, 8.45, 7.729], [5.913, 5.393, 8.837], [3.832, 0.614, 9.529], [10.256, 1.831, 10.764], [8.895, 2.698, 10.955], [4.317, 4.356, 15.998], [6.96, 9.357, 13.304], [8.544, 9.65, 12.791], [6.226, 5.091, 12.792], [7.038, 2.917, 6.09], [7.909, 9.615, 9.926], [1.665, 5.462, 7.194], [0.38, 2.884, 15.668], [0.913, 6.078, 23.577], [8.592, 8.047, 17.272], [3.715, 4.434, 19.37], [8.553, 7.82, 21.568], [5.833, 0.824, 21.763], [1.725, 9.664, 20.131], [8.598, 2.568, 23.522], [3.614, 7.883, 18.184], [0.908, 2.579, 23.582], [7.186, 9.765, 16.874], [2.241, 7.888, 19.602], [0.715, 5.074, 18.532], [5.529, 7.854, 19.155], [0.906, 9.581, 23.583], [7.306, 4.319, 23.15], [8.904, 7.876, 19.332], [5.632, 0.293, 17.246], [9.657, 3.86, 17.957], [4.773, 6.12, 19.962], [5.856, 7.847, 17.08], [8.553, 4.317, 21.564], [8.598, 9.565, 23.528], [5.832, 4.324, 21.76], [2.055, 7.83, 23.154], [0.583, 0.826, 21.766], [9.074, 3.99, 15.868], [3.303, 7.836, 21.567], [1.109, 5.549, 16.647], [2.055, 8.154, 15.958], [8.553, 0.816, 21.57], [5.832, 7.827, 21.762], [10.329, 2.381, 20.052], [1.707, 1.053, 19.827], [0.581, 7.829, 21.767], [4.717, 2.575, 22.049], [7.304, 7.82, 23.153], [3.763, 5.777, 15.338], [7.28, 6.389, 18.969], [2.053, 0.829, 23.157], [8.602, 6.064, 23.523], [9.969, 2.574, 22.051], [4.665, 2.804, 19.964], [6.156, 2.572, 23.577], [3.349, 9.581, 23.527], [7.563, 2.39, 19.358], [0.561, 0.901, 18.202], [8.116, 4.282, 19.203], [3.98, 7.689, 16.062], [7.339, 6.396, 16.794], [0.545, 10.058, 12.678], [10.22, 9.004, 14.876], [9.128, 1.004, 19.132], [3.304, 4.327, 21.564], [3.354, 6.079, 23.518], [3.351, 2.582, 23.526], [9.971, 6.073, 22.051], [5.24, 1.023, 10.315], [0.456, 7.559, 18.55], [4.71, 9.481, 19.996], [9.967, 9.576, 22.054], [7.302, 0.819, 23.154], [7.169, 9.12, 19.057], [6.16, 6.073, 23.574], [4.721, 6.076, 22.045], [9.652, 5.816, 19.825], [0.583, 4.324, 21.766], [2.142, 5.839, 19.724], [2.044, 3.514, 18.586], [2.058, 4.327, 23.152], [4.716, 9.576, 22.052], [6.156, 9.572, 23.58], [3.304, 0.833, 21.57], [3.227, 1.056, 18.545], [3.93, 5.339, 9.896], [9.676, 10.166, 10.892], [2.067, 1.796, 16.952], [0.4, 5.626, 11.622], [5.293, 0.901, 19.165], [1.605, 2.955, 11.19], [7.117, 9.52, 14.876], [1.394, 2.784, 13.292], [5.804, 2.577, 12.586], [1.74, 0.75, 15.013], [8.509, 0.614, 17.307], [9.119, 5.948, 16.019], [10.57, 7.553, 16.4], [9.609, 9.656, 19.931], [7.792, 3.52, 14.381], [6.69, 6.454, 14.909], [2.094, 9.174, 14.11], [1.79, 4.776, 14.779], [10.273, 4.897, 14.113]]}, "run_times": ["melt and quench of 2 cells with the learned potential PET-MAD, 64 runs (164 atoms): 2,737 to 4,659 s each on 4 vCPUs (AMD EPYC, Intel Xeon).", "r²SCAN relaxation, 128 runs (164 atoms): 130 to 1,307 s each on 16 vCPUs (AMD EPYC, Intel Xeon).", "HSE06 single point, 4 runs (164 atoms): 473 to 563 s each on 16 vCPUs (AMD EPYC)."]}